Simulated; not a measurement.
{"reaction": "Bi(OtBu)3 → Bi(OH)(OtBu)2 + Me2C=CH2", "what": "Loss of an alkene from OtBu in tris(tert-butoxo)bismuth, in the gas", "ligands": {"OtBu": "tert-butoxo", "OH": "hydroxo"}, "about": "Each species is calculated as one uncharged molecule in vacuum, in its lowest form found, whatever its form in a real solid, liquid or vapour. Molecules are chosen to fill series, and some have never been made.", "series": ["Loss of an alkene from OtBu in M(OtBu)3, in the gas", "Loss of an alkene from X in BiX3, in the gas"], "method": {"program": "The DFT code, in Gaussian basis sets, with all electrons and scalar relativity (X2C).", "structures": "Shapes, conformers and spins were searched with the learned potential OrbMol-v2. The lowest few of each spin were then relaxed in PBE0-D3(BJ), which also gave the harmonic vibrations. That used x2c-TZVPPall on C and H, and the energies' basis on other atoms.", "energies": "Single points on those structures, each with a search for lower electronic states, in x2c-TZVPPall (quadruple zeta from K on) with added diffuse functions, and with no counterpoise correction. Open shells are unrestricted, and so is a singlet where that lowers it. Each species has the spin that is lowest in ωB97M-V, which is the main method. ωB97M(2) is a double hybrid.", "thermal_terms": "An ideal gas at 1 bar, of rigid rotors with PBE0-D3(BJ)'s unscaled harmonic vibrations. The entropy of modes under about 100 cm⁻¹ is damped by Grimme's formula. Only one conformer counts, so entropies and free energies of floppy molecules are rough. All the methods share these terms, and the spin–orbit shift.", "charges_and_bond_orders": "Intrinsic charges and spin populations come from the DFT code's own form of intrinsic atomic orbitals, and bond orders are Wiberg–Mayer indices in similar orbitals.", "spin_orbit_coupling": "Its shift is that of self-consistent two-component PBE0, in a triple-zeta basis with spin–orbit core potentials on heavy atoms. A light degenerate radical has its first-order lowering instead, and a free F, Cl or Br atom has its hydride's shift plus that lowering (an atom's from the DFT code's built-in PBE atom)."}, "check_against_measurements": "This kind of step is unchecked, as the check had no such case. On 16 measured enthalpies of reductive elimination (of H2, CH4, SiH4 or a halogen, mostly from groups 13 and 14), ωB97M-V is off by a mean of 11 kJ/mol (3.7%), and passes the marks that were set beforehand.", "check_of_the_search": "Of 139 random reactions that were searched again, with 2.5 times the effort and other random starts, 0 of 263 species and 2 of 32 saddles came out over 4 kJ/mol lower. The largest fall in a barrier was 41 kJ/mol (13%). The reaction enthalpies moved by a mean of 0.1 kJ/mol (0.04%). That leaves out 1 whose repeat hadn't ended.", "products_less_reactants": {"enthalpy_at_298_K_kJ_per_mol": {"ωB97M-V": 60.6, "PBE0-D3(BJ)": 64.1, "r²SCAN-D4": 61.5, "ωB97M(2)": 64.3}, "agreement": "The 4 values agree on its sign. They span 4 kJ/mol, or 6% of ωB97M-V's.", "no_value": {"CCSD(T)": "A run failed, or lacked memory."}, "its_parts_kJ_per_mol": {"ωB97M-V electronic energy": 68.6, "spin–orbit shift": 1.0, "PBE0-D3(BJ) zero-point energy": -10.6, "heating to 298 K": 1.7}, "PBE0-D3(BJ)_entropy_at_298_K_J_per_mol_K": 192, "ωB97M-V_Gibbs_energy_at_1_bar_kJ_per_mol": {"298 K": 3, "500 K": -38, "700 K": -80}, "D3(BJ)_dispersion's_part_of_PBE0's_value_kJ_per_mol": 21.4}, "barrier": {"path": "One step, in the reactant's spin, in which a hydrogen moves from the alkyl group's second carbon to the ligand's donor atom, whose bond to that group breaks. No other mechanism was searched, and one may be faster.", "search": "It's the lowest found in 48 tries with the learned potential OrbMol-v2, refined in PBE0-D3(BJ). It was followed downhill to both sides in PBE0-D3(BJ) too.", "check_against_measurements": "This kind of step is unchecked, as the check had no such case. A check on 9 measured activation energies (of β-hydride elimination from alkyls of B, Al and Ga, and of the decay of SiH4, Si2H6 and GeH4) missed its marks, as only 5 gave a saddle in PBE0. With ωB97M-V added for such saddles, 9 of the same cases give one, and ωB97M-V is off by a mean of 10 kJ/mol (6.3%), and most on Si2H6, whose saddle lies under its products. Its changes between like molecules are 83% off, and too few are clear for a verdict.", "from_the_separate_reactants_to_the_saddle_without_tunnelling": {"enthalpy_at_298_K_kJ_per_mol": {"ωB97M-V": 232.6, "PBE0-D3(BJ)": 223.1, "r²SCAN-D4": 207.2, "ωB97M(2)": 230.7}, "agreement": "The 4 values agree on its sign. They span 25 kJ/mol, or 11% of ωB97M-V's.", "no_value": {"CCSD(T)": "A run failed, or lacked memory."}, "its_parts_kJ_per_mol": {"ωB97M-V electronic energy": 253.3, "spin–orbit shift": -1.4, "PBE0-D3(BJ) zero-point energy": -20.4, "heating to 298 K": 1.0}, "PBE0-D3(BJ)_entropy_at_298_K_J_per_mol_K": 11, "ωB97M-V_Gibbs_energy_at_1_bar_kJ_per_mol": {"298 K": 229, "500 K": 228, "700 K": 226}, "D3(BJ)_dispersion's_part_of_PBE0's_value_kJ_per_mol": 0.3}, "saddle_in_PBE0-D3(BJ)": {"imaginary_wavenumber_cm⁻¹": 1491, "breaking": [{"bond": "C–H", "length_Å": 1.286, "order": 0.47}, {"bond": "O–C", "length_Å": 2.133, "order": 0.28}], "forming": [{"bond": "O–H", "length_Å": 1.348, "order": 0.3}], "moving_hydrogen's_intrinsic_charge_e": 0.33, "centre's_intrinsic_charge_e": 1.38, "atoms_Å": "Bi 0.000 0.000 0.000; C -2.852 2.107 1.567; C -2.807 0.625 1.211; C -3.719 -0.171 2.135; C -3.242 0.431 -0.238; O -1.493 0.139 1.433; H -2.149 2.657 0.941; H -3.855 2.517 1.424; H -2.573 2.247 2.613; H -4.752 0.176 2.065; H -3.688 -1.231 1.876; H -3.386 -0.062 3.169; H -4.278 0.745 -0.379; H -2.623 1.032 -0.910; H -3.169 -0.623 -0.523; C 1.837 3.342 -0.049; C 0.879 2.787 -1.098; C 1.655 1.939 -2.104; C 0.178 3.927 -1.825; O -0.134 2.036 -0.461; H 1.283 3.953 0.666; H 2.313 2.522 0.492; H 2.614 3.961 -0.506; H 2.215 1.145 -1.598; H 2.383 2.542 -2.651; H 0.974 1.488 -2.829; H -0.503 3.530 -2.580; H 0.896 4.589 -2.314; H -0.406 4.513 -1.113; C 0.681 -0.501 4.027; C 1.478 0.629 3.492; C 0.804 1.945 3.388; C 2.877 0.525 3.358; O 1.399 0.065 1.437; H -0.319 -0.511 3.598; H 0.599 -0.355 5.112; H 1.175 -1.454 3.850; H -0.188 1.844 2.952; H 1.393 2.653 2.810; H 0.700 2.336 4.408; H 2.526 0.228 2.157; H 3.366 -0.339 3.794; H 3.453 1.444 3.327"}}, "rates": {"method": "Transition-state theory for this one path, with no tunnelling or recrossing. It's capped where the step or its reverse would outrun the collisions of hard spheres 5 Å across. It's the forward rate alone, in the high-pressure limit, so a small molecule at a reactor's pressure can be far slower, and a surface far faster. The rates aren't checked against measurements, and an error of 10 kJ/mol changes one 8-fold at 300 °C. The methods share their entropies, whose error can be tenfold too, and isn't in the spread.", "200 °C": {"log10_of_the_rate_per_s": {"ωB97M-V": -12.2, "PBE0-D3(BJ)": -11.1, "r²SCAN-D4": -9.4, "ωB97M(2)": -11.9}, "spread_across_methods_in_powers_of_ten": 2.8, "in_ωB97M-V": {"set_by": "the saddle", "ΔH_kJ_per_mol": 233, "log10_of_the_prefactor_of_exp(−ΔH/RT)_per_s": 13.6}}, "300 °C": {"log10_of_the_rate_per_s": {"ωB97M-V": -7.6, "PBE0-D3(BJ)": -6.7, "r²SCAN-D4": -5.3, "ωB97M(2)": -7.4}, "spread_across_methods_in_powers_of_ten": 2.3, "in_ωB97M-V": {"set_by": "the saddle", "ΔH_kJ_per_mol": 233, "log10_of_the_prefactor_of_exp(−ΔH/RT)_per_s": 13.7}}, "400 °C": {"log10_of_the_rate_per_s": {"ωB97M-V": -4.4, "PBE0-D3(BJ)": -3.6, "r²SCAN-D4": -2.4, "ωB97M(2)": -4.2}, "spread_across_methods_in_powers_of_ten": 2.0, "in_ωB97M-V": {"set_by": "the saddle", "ΔH_kJ_per_mol": 233, "log10_of_the_prefactor_of_exp(−ΔH/RT)_per_s": 13.7}}}, "species": [{"species": "Bi(OtBu)3", "name": "tris(tert-butoxo)bismuth", "formula": "C12H27BiO3", "spin": "singlet", "starts_relaxed": {"by the learned potential": 48, "by DFT, until clearly higher": 2}, "in_PBE0-D3(BJ)": {"bonds_to_the_centre": [{"ligand": "OtBu", "count": 1, "distances_Å": {"Bi–O": 2.053}, "bond_order": 0.74, "relaxed_force_constant_N_per_m": 262, "ligand's_intrinsic_charge_e": -0.47}, {"ligand": "OtBu", "count": 1, "distances_Å": {"Bi–O": 2.075}, "bond_order": 0.69, "relaxed_force_constant_N_per_m": 238, "ligand's_intrinsic_charge_e": -0.49}, {"ligand": "OtBu", "count": 1, "distances_Å": {"Bi–O": 2.039}, "bond_order": 0.78, "relaxed_force_constant_N_per_m": 268, "ligand's_intrinsic_charge_e": -0.47}], "angles_degrees": {"O–Bi–O": [93, 97, 100]}, "centre's_charge_e": {"intrinsic": 1.43, "Bader": 1.8}, "dipole_moment_D": 2.48, "highest_filled_level_eV": -7.02, "orbital_gap_eV": 6.4, "zero_point_energy_kJ_per_mol": 986.2, "entropy_at_298_K_J_per_mol_K": 650, "strongest_harmonic_infrared_bands_[cm⁻¹,km/mol]": [[968, 444], [1212, 425], [1386, 119], [3047, 106], [3132, 226]], "atoms_Å": "Bi 0.000 0.000 0.000; C -3.785 0.746 1.846; C -2.668 1.271 0.956; C -3.044 1.092 -0.511; C -2.394 2.740 1.251; O -1.513 0.509 1.291; H -3.497 0.836 2.894; H -4.707 1.310 1.690; H -3.978 -0.307 1.633; H -3.970 1.620 -0.744; H -2.266 1.500 -1.162; H -3.196 0.034 -0.742; H -3.276 3.351 1.045; H -2.129 2.863 2.303; H -1.563 3.095 0.641; C 0.589 2.071 -2.912; C 1.229 2.369 -1.561; C 1.424 3.870 -1.395; C 2.572 1.657 -1.443; O 0.351 1.978 -0.518; H 0.438 0.994 -3.042; H -0.382 2.564 -2.984; H 1.215 2.417 -3.737; H 0.461 4.380 -1.450; H 2.077 4.271 -2.173; H 1.867 4.082 -0.421; H 2.996 1.806 -0.450; H 3.279 2.028 -2.187; H 2.467 0.579 -1.606; C 3.073 0.066 3.075; C 1.628 0.361 2.698; C 0.677 -0.285 3.697; C 1.398 1.864 2.640; O 1.445 -0.243 1.418; H 3.246 -1.011 3.089; H 3.305 0.470 4.063; H 3.751 0.515 2.348; H 0.837 -1.365 3.719; H -0.357 -0.089 3.412; H 0.845 0.108 4.702; H 0.369 2.089 2.362; H 2.059 2.325 1.905; H 1.597 2.314 3.616"}}, {"species": "Bi(OH)(OtBu)2", "name": "bis(tert-butoxo)(hydroxo)bismuth", "formula": "C8H19BiO3", "spin": "singlet", "starts_relaxed": {"by the learned potential": 40, "by DFT, until clearly higher": 2}, "in_PBE0-D3(BJ)": {"bonds_to_the_centre": [{"ligand": "OH", "count": 1, "distances_Å": {"Bi–O": 2.065}, "bond_order": 0.73, "relaxed_force_constant_N_per_m": 260, "ligand's_intrinsic_charge_e": -0.5}, {"ligand": "OtBu", "count": 1, "distances_Å": {"Bi–O": 2.065}, "bond_order": 0.7, "relaxed_force_constant_N_per_m": 253, "ligand's_intrinsic_charge_e": -0.49}, {"ligand": "OtBu", "count": 1, "distances_Å": {"Bi–O": 2.038}, "bond_order": 0.78, "relaxed_force_constant_N_per_m": 276, "ligand's_intrinsic_charge_e": -0.47}], "angles_degrees": {"O–Bi–O": [95, 98, 101]}, "centre's_charge_e": {"intrinsic": 1.46, "Bader": 1.82}, "dipole_moment_D": 1.44, "highest_filled_level_eV": -7.39, "orbital_gap_eV": 6.78, "zero_point_energy_kJ_per_mol": 692.3, "entropy_at_298_K_J_per_mol_K": 552, "strongest_harmonic_infrared_bands_[cm⁻¹,km/mol]": [[544, 98], [970, 237], [979, 99], [1211, 213], [3131, 132]], "atoms_Å": "Bi 0.000 0.000 0.000; O -1.533 1.072 0.873; H -2.315 0.533 1.017; C -2.987 0.623 -2.369; C -1.513 0.400 -2.685; C -0.769 1.731 -2.653; C -1.356 -0.250 -4.052; O -0.974 -0.520 -1.746; H -3.457 1.269 -3.114; H -3.096 1.090 -1.389; H -3.514 -0.333 -2.362; H -1.144 2.407 -3.423; H 0.299 1.579 -2.835; H -0.908 2.234 -1.691; H -1.787 0.375 -4.837; H -0.300 -0.413 -4.274; H -1.860 -1.218 -4.063; C -2.656 -2.177 0.744; C -1.269 -2.807 0.754; C -1.034 -3.594 -0.528; C -1.116 -3.711 1.968; O -0.257 -1.813 0.895; H -2.774 -1.524 -0.123; H -2.818 -1.607 1.662; H -3.428 -2.947 0.688; H -1.756 -4.409 -0.621; H -1.127 -2.940 -1.395; H -0.031 -4.025 -0.519; H -0.113 -4.140 1.991; H -1.843 -4.526 1.939; H -1.267 -3.140 2.886"}}, {"species": "Me2C=CH2", "name": "isobutene", "formula": "C4H8", "smiles": "C=C(C)C", "spin": "singlet"}], "run_times": ["search over shapes, conformers and spins, with the learned potential OrbMol-v2, 3 runs (12 to 43 atoms): 18 to 758 s each on 4 vCPUs (AMD EPYC, Intel Xeon).", "PBE0-D3(BJ) relaxations and vibrations, in the DFT code, 2 runs (31 to 43 atoms): 488 to 931 s each on 16 vCPUs (AMD EPYC).", "single points in four functionals, with PBE0's charges and bond orders, in the DFT code, 3 runs (31 to 43 atoms): 204 to 424 s each on 16 vCPUs (AMD EPYC).", "PBE0-D3(BJ) relaxations and vibrations, in the DFT code (12 atoms): 16 s on 4 vCPUs (AMD EPYC).", "single points in four functionals, with PBE0's charges and bond orders, in the DFT code (12 atoms): 53 s on 4 vCPUs (AMD EPYC).", "PBE0 single points without and with spin–orbit coupling, in the DFT code, 3 runs (31 to 43 atoms): 22 to 48 s each on 16 vCPUs (AMD EPYC).", "CCSD(T), not tried on CPUs once it had given no value on a GPU, 2 runs: 2 s each on 4 vCPUs (AMD EPYC).", "CCSD(T) in a triple-zeta basis, and MP2 in a quadruple-zeta one, in the DFT code (31 atoms): 80 s on one H100.", "PBE0 single points without and with spin–orbit coupling, in the DFT code (12 atoms): 4 s on 4 vCPUs (AMD EPYC).", "CCSD(T) in a triple-zeta basis, and MP2 in a quadruple-zeta one, in the DFT code (12 atoms): 16 s on 8 vCPUs (AMD EPYC).", "search for the saddle point, with the learned potential OrbMol-v2 (43 atoms): 2,229 s on 4 vCPUs (AMD EPYC).", "PBE0-D3(BJ) saddle search and vibrations, in the DFT code (43 atoms): 1,529 s on 16 vCPUs (Intel Xeon)."]}